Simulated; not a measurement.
{"formula": "BaSm2FeS5", "space_group": "I4/mcm", "property": "Bader charges", "method": {"name": "r²SCAN, with Bader's analysis of the density", "program": "our DFT code", "known_error": "In our tests on ten compounds of lanthanides with 4f in the core, our DFT code's charge on the lanthanide was 0.03 to 0.08 e higher than VASP's, and no other element's differed by more."}, "notes": ["A Bader charge is not an oxidation state: in a salt it's usually smaller, and in an alloy it also counts how the atoms share the space.", "Our own script averages the atoms' charges, and gives any maximum of the density on a bond between two like atoms of a non-metal or metalloid to those atoms.", "The remaining notes are on the crystal's structure and ground state.", "Sm is calculated as trivalent, with its 4f electrons held in the core, so their moment and levels are left out. Its PAW file is pslibrary's, regenerated with an added f projector that was set by agreement with VASP.", "Sm's empty 4f level may really lie below the conduction band, and narrow the gap.", "r²SCAN can choose the wrong magnetic order, or give one to a crystal that really has none."], "caution": "The crystal's structure or ground state is in some doubt; see the notes after the results.", "structure": {"cell": {"a": 7.803, "c": 13.462}, "sites": [["Ba", "4a", 0, 0, 0.25], ["Sm", "8h", 0.1619, 0.6619, 0], ["Fe", "4b", 0, 0.5, 0.25], ["S", "4c", 0, 0, 0], ["S", "16l", 0.1484, 0.6484, 0.3659]], "relaxed_in": "r²SCAN", "starting_structure": "a calculated one from the Materials Project"}, "values": {"mean_charges_e": {"Ba": 1.52, "Sm": 1.92, "Fe": 1.03, "S": -1.28}, "mean_basin_volumes_Å3": {"Ba": 25.6, "Sm": 17.3, "Fe": 12.3, "S": 26.5}}, "ground_state": {"method": "r²SCAN", "program": "our DFT code", "energy_above_hull_meV_per_atom": 30, "magnetic_order_without_4f_moments": "antiferromagnetic"}, "notes_on_the_results": {"notes": ["The remaining notes are on the crystal's structure and ground state.", "Calculated moments can open a gap as narrow as this crystal's in one that is really a metal, as r²SCAN's do in TaSe₂, though a real gap may also be wider."]}, "run_times": {"this_property": ["Our DFT code, r²SCAN single point with Bader charges (36 atoms, 128 k-points, spin-polarised): 2.1 min on 16 vCPUs (AMD EPYC)."]}}